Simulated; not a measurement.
{"formula": "PbHgMnCl6", "space_group": "P-31c", "property": "refractive index and optical absorption", "method": {"name": "r²SCAN+U+rVV10 by independent particles, moved to HSE06's gap, without excitons, local fields, phonons or spin–orbit coupling", "program": "dft", "known_error": "We have no test on magnets, and in our tests on 54 other crystals with direct gaps over 1.2 eV, it missed the refractive index measured below the gap by 3% on average."}, "notes": ["In a magnet one shift for all transitions is crude, and those within an ion's own shell, which colour many such crystals, are missing. If p, d or f levels of Pb and Hg form a band edge, spin–orbit coupling mixes them, which can brighten a weak or forbidden transition, though not one that parity forbids.", "Spin–orbit coupling, which is left out, narrows the band gap by an estimated 0.14 eV, and may move the onsets by as much.", "The onsets share the error of HSE06's gap. In our tests on 44 magnetic insulators of 3d metals, HSE06 missed the measured gap, mostly an edge of absorption, by 0.7 eV on average, and was usually too wide.", "The remaining notes are on the crystal's structure and ground state.", "In our tests on five chlorides and bromides, the gap in r²SCAN with a U was up to 1.5 eV too narrow.", "With spin–orbit coupling a gap in r²SCAN+U+rVV10 is usually too narrow, so it needn't be nearer the real one than the gap without.", "r²SCAN+U+rVV10 can choose the wrong magnetic order, or give one to a crystal that really has none."], "caution": "Some of these results are doubtful; see the notes after them.", "structure": {"cell": {"a": 6.685, "c": 12.315}, "sites": [["Pb", "2b", 0, 0, 0], ["Hg", "2c", "1/3", "2/3", 0.25], ["Mn", "2d", "2/3", "1/3", 0.25], ["Cl", "12i", 0.015, 0.3664, 0.6309]], "relaxed_in": "r²SCAN+U+rVV10 (U = 1.7 eV on Mn)", "starting_structure": "a calculated one from the Alexandria database"}, "values": {"refractive_index_at_long_wavelengths": 1.99, "electronic_permittivity": 3.95, "refractive_index_at_589_nm": 2.05, "refractive_index_at_589_nm_by_polarisation": {"across c": 2.06, "along c": 2.04}, "birefringence_at_long_wavelengths": 0.021, "birefringence_at_589_nm": 0.023, "abbe_number": 20, "onset_of_direct_absorption_at_1_per_μm_eV": 3.61, "onset_above_band_gap_eV": 0.13, "onset_of_direct_absorption_at_10_per_μm_eV": 4.72, "direct_absorption_at_589_nm_per_μm": 0, "efficiency_of_an_ideal_solar_cell_0.5_μm_thick_by_direct_absorption_percent": 0.8}, "ground_state": {"method": "r²SCAN+U+rVV10", "program": "dft", "energy_above_hull_meV_per_atom": 38, "magnetic_order": "antiferromagnetic"}, "notes_on_the_results": {"notes": ["Every transition is moved up by 0.74 eV, which makes the least direct gap 3.60 eV, as in HSE06. The band gap in HSE06 is 3.48 eV, and without phonons nothing is absorbed between the two.", "The transition across r²SCAN+U+rVV10's least direct gap is weak: its Kane energy 2|p|²/m is 0.18 eV, as a mean over polarisations (0.27 across c and 0.00 along c). That is summed over the 2 transitions within about 0.03 eV of the lowest. The first transition at that point whose mean Kane energy is 1 eV or more lies 1.30 eV higher.", "The polarisations' onsets lie close together: their spread, from where one reaches 1 per μm to where all do, is 0.05 eV.", "Up to 11 eV, the mean ε₂, smoothed by 0.1 eV, has peaks of 6.1 at 5.8 eV and 3.7 at 10.1 eV.", "The order of its spins splits polarisations that the given structure makes alike, so the spread of the onsets is unsure, and the birefringence may owe something to that order.", "The remaining notes are on the crystal's structure and ground state.", "The ground state's band edges weren't searched for again with spin–orbit coupling, so its gap with that may be too wide."]}, "run_times": {"this_property": ["HSE06 single point with band energies (36 atoms, 6 k-points, bands at 11 k-points, spin-polarised): 3.9 min on 32 vCPUs (Intel Xeon).", "r²SCAN+U+rVV10 single point with independent-particle optics (36 atoms, 54 k-points, 373 bands, k·p interpolation between the k-points, spin-polarised): 5.0 min on 16 vCPUs (Intel Xeon).", "r²SCAN+U+rVV10 single point with independent-particle optics (36 atoms, 54 k-points, 1 k-point for the optics, 94 empty bands, spin-polarised): 2.3 min on 16 vCPUs (Intel Xeon).", "Together these used 4.0 vCPU-hours."]}}